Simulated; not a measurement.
{"formula": "Ba2BiCuS5", "space_group": "Cmc2_1", "property": "Bader charges", "method": {"name": "r²SCAN+rVV10, with Bader's analysis of the density", "program": "our DFT code", "known_error": "In our tests on over 100 crystals, our DFT code's and VASP's mean charges of an element differed by 0.01 e in the median, and by about 0.3 e at most, in perchlorates, where our DFT code's match a calculation with all the electrons."}, "notes": ["Sites are numbered by element in the order of the structure's list, and are given only where an element's atoms differ by 0.05 e or more.", "A Bader charge is not an oxidation state: in a salt it's usually smaller, and in an alloy it also counts how the atoms share the space.", "Our own script averages the atoms' charges, and gives any maximum of the density on a bond between two like atoms of a non-metal or metalloid to those atoms.", "Electrons between the atoms, as in an electride, count as an atom's unless the density has a maximum there.", "The values leave out spin–orbit coupling.", "The remaining notes are on the crystal's structure and ground state.", "r²SCAN+rVV10 can give a metal moments that are too large, or that the real one lacks, and can choose the wrong order."], "caution": "The crystal's structure or ground state is in some doubt; see the notes after the results.", "values": {"mean_charges_e": {"Ba": 1.48, "Bi": 1.36, "Cu": 0.68, "S": -1.0}, "charges_of_unlike_sites_e": {"S1": -0.81, "S2": -1.08, "S3": -0.97, "S4": -1.15, "S5": -1.0}, "mean_basin_volumes_Å3": {"Ba": 25.5, "Bi": 22.5, "Cu": 13.1, "S": 29.5}}, "structure": {"cell": {"a": 4.167, "b": 17.708, "c": 12.677}, "sites": [["Ba", "4a", 0, 0.1138, 0], ["Ba", "4a", 0, 0.1287, 0.3598], ["Bi", "4a", 0, 0.1998, 0.6616], ["Cu", "4a", 0, 0.4522, 0.2743], ["S", "4a", 0, 0.0277, 0.7092], ["S", "4a", 0, 0.2937, 0.0159], ["S", "4a", 0, 0.3248, 0.3165], ["S", "4a", 0, 0.345, 0.6787], ["S", "4a", 0, 0.4908, 0.9345]], "relaxed_in": "r²SCAN+rVV10", "starting_structure": "a calculated one from the Alexandria database"}, "ground_state": {"method": "r²SCAN+rVV10", "program": "our DFT code", "energy_above_hull_meV_per_atom": 102, "magnetic_order": "antiferromagnetic", "kind_of_order_is_decided_in_this_method": false}, "notes_on_the_results": {"notes": ["The remaining notes are on the crystal's structure and ground state.", "The magnetic order is undecided, since the lowest states are too close to rank with confidence.", "In its magnetic order, a distortion shifts atoms by up to 0.03 Å, which is averaged out in the structure that is given."]}, "run_times": {"this_property": ["Our DFT code, r²SCAN+rVV10 single point with Bader charges (72 atoms, 48 k-points, spin-polarised): 61 min on 16 vCPUs (AMD EPYC)."]}}